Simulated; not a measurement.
{"material": "amorphous In₇₀Hf₃₀ oxide", "family": "amorphous oxide semiconductors", "design": {"base": "In", "second": "Hf", "second_percent": 30, "third": null, "third_percent": 0, "fourth": null, "fourth_percent": 0}, "nominal_atomic_percent": {"Hf": 11.32, "In": 26.42, "O": 62.26}, "method": "One cell of this glass, which learned potentials quenched from the melt and DFT then relaxed. One cell's values scatter about the glass's. Springs kept the hot anions from pairing. So fast a quench leaves more disorder than a real glass has, and the composition may really crystallise or unmix. VASP then calculated the cells in r²SCAN+rVV10 at one k-point, without spin. A cell counts as relaxed if no force is over 0.15 eV/Å. A learned potential proposes how the ions follow a strain or a field, and directions in which it slides are pinned. That can leave one cell's modulus a fifth too high. The moduli are Voigt's averages, an upper bound. Neighbours are counted within 1.32 times the cation's usual distance to its three nearest anions, and their means are over the cations. The mean bond length averages each kind of bond's median. The formation energy is from the elements' crystals and molecules, whose runs had their own cutoff and k-meshes, with no correction. The electrons' responses are plain r²SCAN's. ε∞ is from our DFT code, by perturbation theory on a 3×3×3 mesh, with the cells as VASP had relaxed them. The ions' part of κ is VASP's, with Born charges from a finite field at one k-point. The spectrum is VASP's, of independent electrons on a 3×3×3 mesh, with the empty bands raised by HSE06's shift. Tauc's line is fitted where α is 30,000 to 200,000 per cm, and no gap is given where it ends well below the cells' lowest transitions. The index is at 633 nm, from our DFT code's ε∞, with that spectrum's dispersion.", "check_against_measurements": {"summary": "Against measurements on dense films and bulk glasses of oxides and oxynitrides, this method's mean error, and its root-mean-square error in a change, were: density 1% low and 5% (45 cases); Young's modulus 18% low and 21% (29 cases); index 1% high and 3% (34 cases); dielectric constant κ 3% low and 37% (76 cases); Tauc gap 13% low and 23% (31 cases, and 1 with no value). Over amorphous materials of all sorts, they were 1% high and 2% for 50 bond lengths, and 1% high and 13% for 53 coordination numbers. No formation energy or thermal conductivity was compared. Those cases had ε∞ from VASP's finite field at one k-point, so the index and κ with our DFT code's ε∞ haven't been compared with measurements.", "properties": {"density": {"bar": "met", "least_change_taken_as_resolved": "12%"}, "Young's modulus": {"bar": "missed, with an error in a change of 21% (23% among films), against a bar of 11% and 64% for predicting no change", "least_change_taken_as_resolved": "26%"}, "refractive index": {"bar": "missed, with an error in a change of 4.1% among films, against a bar of 3.5% and 19% for predicting no change", "least_change_taken_as_resolved": "7%"}, "dielectric constant κ": {"bar": "missed, with an error in a change of 37% (45% among films), against a bar of 15% and 90% for predicting no change", "least_change_taken_as_resolved": "57%"}, "mean bond length": {"bar": "missed, with an error in a change of 2.7% among films, against a bar of 2% and 22% for predicting no change", "least_change_taken_as_resolved": "4%"}, "mean coordination number": {"bar": "missed, with an error in a change of 13% (15% among films), against a bar of 10% and 69% for predicting no change", "least_change_taken_as_resolved": "17%"}}}, "atoms_in_the_cell": {"Hf": 11, "In": 26, "O": 61}, "density_g_per_cm3": 7.697, "youngs_modulus_gpa": 102.188, "mean_coordination": 5.973, "mean_bond_length_angstrom": 2.144, "formation_energy_ev_per_atom": -2.405, "static_dielectric_constant": 19.221, "refractive_index": 2.134, "bulk_modulus_gpa": 100.023, "shear_modulus_gpa": 38.425, "electronic_dielectric_constant": 4.369, "hse06_gap_between_levels_at_gamma_ev": 2.912, "failures": [], "structure_from_the_learned_potential": {"cubic_cell_side_angstrom": 10.88, "positions_angstrom": {"Hf": [[10.229, 3.909, 5.472], [3.654, 3.096, 0.422], [8.122, 7.236, 8.09], [9.018, 9.592, 2.504], [5.401, 7.515, 5.888], [5.658, 4.645, 3.056], [3.013, 0.751, 9.228], [7.26, 7.403, 0.538], [2.026, 3.237, 7.735], [8.392, 4.037, 9.398], [10.852, 5.942, 8.378]], "In": [[10.223, 1.356, 2.789], [8.382, 10.455, 10.154], [2.317, 5.609, 5.087], [5.096, 9.139, 9.518], [0.049, 8.436, 10.598], [10.334, 0.863, 8.173], [0.305, 7.139, 2.674], [8.254, 10.241, 6.036], [2.546, 6.083, 10.41], [6.665, 1.449, 8.287], [5.437, 9.609, 2.544], [2.72, 9.294, 4.194], [6.905, 1.857, 1.279], [1.232, 0.888, 5.56], [5.371, 5.376, 9.055], [7.153, 1.757, 4.425], [8.609, 4.639, 1.862], [7.165, 4.489, 6.182], [4.452, 10.799, 6.41], [3.799, 2.65, 4.37], [2.269, 0.376, 1.915], [1.294, 3.783, 2.586], [0.092, 2.768, 10.724], [2.826, 8.131, 7.821], [8.093, 7.036, 4.124], [0.152, 8.6, 5.79]], "O": [[5.647, 8.578, 0.635], [0.577, 5.114, 6.551], [0.566, 5.184, 3.851], [4.913, 0.365, 8.468], [3.357, 9.576, 2.249], [8.263, 0.126, 8.001], [1.854, 3.986, 0.581], [0.247, 2.478, 6.869], [7.245, 5.979, 9.858], [1.241, 7.448, 8.986], [3.433, 0.621, 4.749], [8.777, 5.244, 4.888], [1.211, 6.933, 0.802], [3.584, 2.833, 9.181], [5.709, 3.37, 4.859], [10.427, 10.587, 6.363], [9.242, 2.203, 9.404], [8.717, 0.53, 1.524], [2.643, 1.159, 7.195], [7.141, 8.596, 9.293], [0.586, 1.16, 1.12], [9.966, 7.5, 7.124], [7.276, 8.544, 2.828], [2.798, 2.359, 2.552], [6.183, 6.101, 4.576], [6.633, 3.556, 8.214], [1.815, 4.921, 8.772], [3.002, 9.643, 9.399], [8.587, 8.878, 0.625], [6.669, 5.886, 1.845], [6.433, 0.639, 6.094], [4.827, 8.915, 7.292], [1.521, 7.568, 4.344], [6.316, 6.166, 7.306], [7.465, 3.301, 2.98], [10.847, 9.078, 1.791], [3.656, 4.817, 3.496], [10.385, 10.21, 9.653], [2.808, 3.65, 5.919], [10.271, 4.619, 9.877], [5.202, 3.193, 1.684], [4.823, 8.91, 4.529], [4.11, 7.105, 9.239], [9.516, 7.167, 9.594], [9.174, 6.586, 2.147], [10.225, 3.357, 1.797], [1.014, 10.758, 3.728], [6.73, 0.794, 10.362], [2.079, 9.402, 6.261], [8.704, 0.222, 4.108], [6.049, 0.697, 2.849], [4.309, 4.952, 10.74], [8.843, 5.224, 7.719], [7.7, 3.593, 0.304], [3.5, 1.055, 0.274], [0.282, 2.526, 4.254], [1.178, 1.789, 9.204], [3.574, 6.734, 6.274], [8.476, 2.828, 5.843], [7.458, 8.262, 6.166], [9.67, 8.443, 4.192]]}}, "structure_relaxed_by_dft": {"cubic_cell_side_angstrom": 10.853, "positions_angstrom": {"Hf": [[10.21, 3.934, 5.463], [3.645, 3.061, 0.438], [8.088, 7.225, 8.062], [9.019, 9.591, 2.51], [5.38, 7.487, 5.881], [5.626, 4.655, 3.04], [2.993, 0.722, 9.205], [7.34, 7.36, 0.521], [2.062, 3.22, 7.72], [8.353, 4.023, 9.378], [10.818, 5.928, 8.364]], "In": [[10.199, 1.394, 2.785], [8.388, 10.475, 10.126], [2.298, 5.603, 5.073], [5.094, 9.093, 9.526], [0.047, 8.425, 10.572], [10.313, 0.885, 8.136], [0.287, 7.131, 2.673], [8.239, 10.21, 6.024], [2.537, 6.04, 10.404], [6.626, 1.434, 8.257], [5.439, 9.574, 2.521], [2.722, 9.274, 4.181], [6.882, 1.849, 1.282], [1.226, 0.907, 5.532], [5.349, 5.344, 9.041], [7.135, 1.753, 4.418], [8.597, 4.632, 1.89], [7.135, 4.469, 6.157], [4.434, 10.745, 6.396], [3.788, 2.614, 4.325], [2.218, 0.324, 1.875], [1.326, 3.819, 2.579], [0.086, 2.772, 10.7], [2.818, 8.087, 7.819], [8.06, 7.036, 4.12], [0.166, 8.579, 5.788]], "O": [[5.69, 8.526, 0.643], [0.569, 5.19, 6.506], [0.521, 5.189, 3.838], [4.881, 0.349, 8.447], [3.358, 9.534, 2.228], [8.243, 0.127, 7.974], [1.853, 3.974, 0.562], [0.242, 2.531, 6.875], [7.233, 5.938, 9.816], [1.218, 7.432, 8.974], [3.422, 0.594, 4.728], [8.741, 5.235, 4.842], [1.198, 6.886, 0.815], [3.602, 2.813, 9.145], [5.67, 3.368, 4.846], [10.415, 10.572, 6.338], [9.2, 2.178, 9.392], [8.693, 0.557, 1.53], [2.626, 1.15, 7.169], [7.141, 8.572, 9.27], [0.554, 1.148, 1.095], [9.925, 7.52, 7.14], [7.286, 8.553, 2.848], [2.769, 2.323, 2.517], [6.149, 6.078, 4.559], [6.61, 3.539, 8.191], [1.808, 4.911, 8.739], [2.986, 9.593, 9.395], [8.585, 8.915, 0.626], [6.642, 5.881, 1.832], [6.407, 0.63, 6.075], [4.831, 8.873, 7.295], [1.533, 7.551, 4.33], [6.303, 6.149, 7.291], [7.433, 3.312, 2.992], [0.006, 9.078, 1.782], [3.597, 4.81, 3.444], [10.389, 10.198, 9.603], [2.776, 3.622, 5.87], [10.235, 4.606, 9.853], [5.176, 3.161, 1.712], [4.817, 8.871, 4.51], [4.098, 7.066, 9.234], [9.456, 7.146, 9.617], [9.116, 6.614, 2.067], [10.222, 3.374, 1.81], [0.996, 10.727, 3.712], [6.694, 0.791, 10.335], [2.098, 9.369, 6.26], [8.696, 0.223, 4.102], [6.028, 0.696, 2.857], [4.305, 4.912, 10.742], [8.838, 5.201, 7.686], [7.697, 3.579, 0.324], [3.491, 1.025, 0.267], [0.298, 2.542, 4.26], [1.186, 1.801, 9.178], [3.567, 6.69, 6.279], [8.459, 2.823, 5.827], [7.441, 8.23, 6.14], [9.68, 8.402, 4.175]]}}, "run_times": ["r²SCAN response to a field in our DFT code, 4 runs (98 atoms): 32 to 38 s each on one H100."]}